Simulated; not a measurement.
{"formula": "Rb2SeCl6", "space_group": "Fm-3m", "property": "phonon spectrum", "method": {"name": "harmonic phonons by finite displacements in r²SCAN+rVV10", "program": "The DFT code for the forces and phonopy 4.13 for the interpolation, with our own scripts for the force constants and sums", "known_error": "In our tests of r²SCAN on insulators without moments, the highest optical frequency at Γ, without any longitudinal shift, was typically 1.3% from the measured one (91 crystals) and the entropy at 298 K 1.2% (62), with nine in ten within about 6 and 4%, but one soft polar mode was 30% too low."}, "notes": ["The force constants are from frozen waves at 8 distinct wavevectors, on a superlattice that is at least 28 Å across.", "The LO–TO splitting is from Born charges and ε∞ found by perturbation theory with r²SCAN.", "The optical frequencies at Γ are without the shift of the longitudinal modes.", "The sums over the modes are given whether or not the crystal survives to each temperature, and leave out anharmonicity and thermal expansion.", "An instability between the calculated wavevectors could be missed, as could a weak one to a uniform strain.", "The Debye temperature is that of a Debye spectrum with the same mean frequency, and can lie far from the usual one, which rests on the sound waves.", "The dispersion's lines are in the reciprocal axes of the conventional cell, and run from Γ up to the wave that doubles the primitive cell. At ζ = 0 the longitudinal modes have their shift for that direction.", "The remaining notes are on the crystal's structure and ground state.", "The gap of a halide in r²SCAN+rVV10 is typically 25 to 35% too narrow, by our tests."], "structure": {"cell": {"a": 9.92}, "sites": [["Rb", "8c", 0.25, 0.25, 0.25], ["Se", "4a", 0, 0, 0], ["Cl", "24e", 0.2432, 0, 0]], "relaxed_in": "r²SCAN+rVV10", "starting_structure": "a measured one from the Crystallography Open Database"}, "values": {"has_imaginary_modes": false, "highest_frequency_cm-1": 323, "optical_frequencies_at_gamma_cm-1": [50, 50, 50, 63, 63, 63, 74, 74, 74, 119, 119, 119, 160, 160, 160, 164, 164, 164, 240, 240, 268, 268, 268, 291], "highest_longitudinal_frequency_at_gamma_cm-1": 321, "frequencies_at_zone_boundary_cm-1": {"L": [35, 35, 52, 52, 61, 68, 71, 71, 75, 77, 77, 80, 112, 126, 126, 150, 150, 158, 158, 160, 166, 241, 241, 247, 247, 284, 323], "X": [49, 49, 51, 53, 53, 60, 72, 72, 77, 83, 88, 88, 122, 122, 122, 151, 152, 152, 156, 156, 166, 241, 259, 265, 265, 271, 282]}, "dispersion_cm-1": {"(ζ, 0, 0)": {"ζ = 0": [0, 0, 0, 50, 50, 50, 63, 63, 63, 74, 74, 88, 119, 119, 119, 161, 161, 161, 164, 164, 164, 239, 239, 268, 268, 291, 321], "ζ = 1/2": [32, 32, 49, 51, 57, 57, 62, 67, 67, 77, 77, 88, 121, 121, 121, 156, 158, 158, 159, 159, 165, 240, 247, 266, 266, 286, 302], "ζ = 1": [49, 49, 51, 53, 53, 60, 72, 72, 77, 83, 88, 88, 122, 122, 122, 151, 152, 152, 156, 156, 166, 241, 259, 265, 265, 271, 282]}, "(ζ, ζ, 0)": {"ζ = 0": [0, 0, 0, 50, 50, 50, 63, 63, 63, 74, 74, 88, 119, 119, 119, 161, 161, 161, 164, 164, 164, 239, 239, 268, 268, 291, 321], "ζ = 1/2": [33, 45, 50, 57, 60, 64, 65, 70, 73, 77, 78, 84, 117, 121, 126, 149, 157, 159, 159, 160, 161, 241, 245, 247, 267, 284, 309], "ζ = 1": [49, 49, 51, 53, 53, 60, 72, 72, 77, 83, 88, 88, 122, 122, 122, 151, 152, 152, 156, 156, 166, 241, 259, 265, 265, 271, 282]}, "(ζ, ζ, ζ)": {"ζ = 0": [0, 0, 0, 50, 50, 50, 63, 63, 63, 74, 74, 88, 119, 119, 119, 161, 161, 161, 164, 164, 164, 239, 239, 268, 268, 291, 321], "ζ = 1/4": [24, 24, 47, 54, 54, 59, 62, 65, 65, 75, 75, 87, 116, 122, 122, 155, 155, 161, 161, 163, 163, 241, 241, 257, 257, 287, 322], "ζ = 1/2": [35, 35, 52, 52, 61, 68, 71, 71, 75, 77, 77, 80, 112, 126, 126, 150, 150, 158, 158, 160, 166, 241, 241, 247, 247, 284, 323]}}, "density_of_states": {"bin_width_cm-1": 20, "percent_of_modes": [0, 4, 15, 20, 6, 3, 8, 16, 7, 0, 0, 0, 11, 4, 5, 2, 0]}, "mean_frequency_cm-1": 135, "mean_frequency_by_element_cm-1": {"Rb": 64, "Se": 189, "Cl": 150}, "debye_temperature_of_the_mean_frequency_K": 260, "widest_gap_cm-1": 73, "branch_groups": [{"branches": 12, "range_cm-1": [0, 88], "kinetic_energy_percent": {"Rb": 49, "Cl": 43}}, {"branches": 3, "range_cm-1": [112, 126], "kinetic_energy_percent": {"Cl": 99}}, {"branches": 6, "range_cm-1": [149, 166], "kinetic_energy_percent": {"Cl": 94}}, {"branches": 6, "range_cm-1": [239, 323], "kinetic_energy_percent": {"Cl": 71, "Se": 28}}], "zero_point_energy_meV_per_atom": 25.2, "vibrational_free_energy_meV_per_atom": {"50 K": 24, "100 K": 17, "200 K": -8, "298 K": -45, "600 K": -203, "1000 K": -471}, "vibrational_entropy_J_per_K_mol_atoms": {"50 K": 7.1, "100 K": 17.3, "200 K": 31.5, "298 K": 40.8, "600 K": 57.8, "1000 K": 70.5}, "isochoric_heat_capacity_J_per_K_mol_atoms": {"50 K": 11.0, "100 K": 18.0, "200 K": 22.6, "298 K": 23.8, "600 K": 24.7, "1000 K": 24.8}, "isochoric_specific_heat_at_298_K_J_per_g_K": 0.463, "mean_on_site_force_constant_N_per_m": {"Rb": 23, "Se": 212, "Cl": 59}, "rms_displacement_along_one_axis_at_298_K_Å": {"Rb": 0.169, "Se": 0.124, "Cl": 0.161}, "rms_displacement_along_one_axis_at_0_K_Å": {"Rb": 0.058, "Se": 0.044, "Cl": 0.066}}, "ground_state": {"method": "r²SCAN+rVV10", "program": "dft", "energy_above_hull_meV_per_atom": 0, "magnetic_order": "none"}, "notes_on_the_results": {"notes": ["The zone's boundary is listed only where a wave doubles the cell. The softest mode there has 43% of its kinetic energy on Cl, 37% on Rb and 20% on Se, and moves the atoms mostly across the wavevector."]}, "run_times": {"this_property": ["r²SCAN+rVV10 single point, 5 runs (9 atoms, 4×4×4 k-mesh): 9 to 21 s each on 4 vCPUs (AMD EPYC), summing to 84 s.", "r²SCAN+rVV10 single point, 30 runs: from 9 s (18 atoms, 32 k-points) to 27 s (36 atoms, 16 k-points) on 16 vCPUs (AMD EPYC), summing to 8.8 min.", "r²SCAN DFPT permittivity and Born charges with their ground state (9 atoms, 4×4×4 k-mesh, further k-points of its own for the field's response): 17 s on 4 vCPUs (AMD EPYC).", "phonopy, phonon spectrum and thermal properties from given force constants (9 atoms): 2 s on 4 vCPUs (Intel Xeon).", "phonopy, phonon density of states from given force constants (9 atoms): 3 s on 4 vCPUs (Intel Xeon).", "phonopy, phonon dispersion from given force constants (9 atoms): 2 s on 4 vCPUs (Intel Xeon).", "Together these used 2.5 vCPU-hours."]}}